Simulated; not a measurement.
{"reaction": "Hf(NMe2)3(Me-amd) → Hf(NMe2)3 + Me-amd", "what": "Loss of Me-amd from (N,N'-dimethylacetamidinato)tris(dimethylamido)hafnium as a radical, in the gas", "ligands": {"NMe2": "dimethylamido", "Me-amd": "N,N'-dimethylacetamidinato"}, "about": "Each species is calculated as one uncharged molecule in vacuum, in its lowest form found, whatever its form in a real solid, liquid or vapour. Molecules are chosen to fill series, and some have never been made.", "series": ["Loss of Me-amd from M(NMe2)3(Me-amd) as a radical, in the gas", "Loss of X from Hf(NMe2)3X as a radical, in the gas"], "method": {"program": "The DFT code, in Gaussian basis sets, with all electrons and scalar relativity (X2C).", "structures": "Shapes, conformers and spins were searched with the learned potential OrbMol-v2. The lowest few of each spin were then relaxed in PBE0-D3(BJ), which also gave the harmonic vibrations. That used x2c-TZVPPall on C and H, and the energies' basis on other atoms.", "energies": "Single points on those structures, each with a search for lower electronic states, in x2c-TZVPPall (quadruple zeta from K on) with added diffuse functions, and with no counterpoise correction. Open shells are unrestricted, and so is a singlet where that lowers it. Each species has the spin that is lowest in ωB97M-V, which is the main method. ωB97M(2) is a double hybrid. Its second-order term can fail badly for a partly filled d shell, above all in the first row.", "CCSD(T)": "On restricted Hartree–Fock orbitals, in x2c-TZVPPall, plus MP2's change on going to x2c-QZVPPall with added diffuse functions. Hf to Hg instead have cc-pwCVTZ-PP and cc-pwCVQZ-PP, with core potentials. The valence is correlated, with any shells just under it, and the rest is frozen. It isn't extrapolated to a complete basis. Where CCSD(T)'s reference wasn't Hartree–Fock's lowest determinant, both runs of MP2 kept that reference, by maximum overlap. ", "thermal_terms": "An ideal gas at 1 bar, of rigid rotors with PBE0-D3(BJ)'s unscaled harmonic vibrations. The entropy of modes under about 100 cm⁻¹ is damped by Grimme's formula. Only one conformer counts, so entropies and free energies of floppy molecules are rough. All the methods share these terms, and the spin–orbit shift.", "charges_and_bond_orders": "Intrinsic charges and spin populations come from the DFT code's own form of intrinsic atomic orbitals, and bond orders are Wiberg–Mayer indices in similar orbitals.", "spin_orbit_coupling": "Its shift is that of self-consistent two-component PBE0, in a triple-zeta basis with spin–orbit core potentials on heavy atoms. A light degenerate radical has its first-order lowering instead, and a free F, Cl or Br atom has its hydride's shift plus that lowering (an atom's from the DFT code's built-in PBE atom)."}, "check_against_measurements": "This reaction counts as unchecked, as the check had too few cases like it. On 30 measured transition metals' bond enthalpies (nearly all to F, Cl or methyl, and none of them to Zr or Hf), ωB97M-V is off by a mean of 18 kJ/mol (4.8%), and passes the marks that were set beforehand.", "check_of_the_search": "Of 139 random reactions that were searched again, with 2.5 times the effort and other random starts, 0 of 263 species and 2 of 32 saddles came out over 4 kJ/mol lower. The largest fall in a barrier was 41 kJ/mol (13%). The reaction enthalpies moved by a mean of 0.1 kJ/mol (0.04%). That leaves out 1 whose repeat hadn't ended.", "doubts": ["Some of these results are doubtful; see the notes after them."], "products_less_reactants": {"enthalpy_at_298_K_kJ_per_mol": {"ωB97M-V": 476.8, "PBE0-D3(BJ)": 451.2, "r²SCAN-D4": 440.3, "ωB97M(2)": 481.8, "CCSD(T)": 478.0}, "agreement": "The 5 values agree on its sign. They span 42 kJ/mol, or 9% of ωB97M-V's.", "its_parts_kJ_per_mol": {"ωB97M-V electronic energy": 486.8, "spin–orbit shift": -0.2, "PBE0-D3(BJ) zero-point energy": -9.4, "heating to 298 K": -0.5}, "PBE0-D3(BJ)_entropy_at_298_K_J_per_mol_K": 194, "ωB97M-V_Gibbs_energy_at_1_bar_kJ_per_mol": {"298 K": 419, "500 K": 378, "700 K": 337}, "D3(BJ)_dispersion's_part_of_PBE0's_value_kJ_per_mol": 29.7}, "the_broken_bond_in_PBE0-D3(BJ)": {"ligand": "Me-amd", "binds": "by 2 of its 2 possible donor atoms", "distances_Å": {"Hf–N": [2.203, 2.302]}, "sum_of_those_bonds'_orders": 0.96, "ligand's_intrinsic_charge_e": -0.34, "ligand's_Bader_charge_e": -0.67, "electronic_energy_to_part_the_unrelaxed_fragments_kJ_per_mol": 522, "their_relaxation_afterwards_kJ_per_mol": {"the rest": -35, "the ligand": -27}}, "ceilings_on_the_rate": {"method": "A rough ceiling, as no path was searched: the equilibrium constant, times the rate at which the two products would rejoin if every collision of hard spheres 5 Å across did so, and at most kT/h. A barrier to rejoining, a change of spin or the need to line up makes the real rate lower, perhaps by powers of ten. It's the forward rate alone, in the high-pressure limit, so a small molecule at a reactor's pressure can be far slower, and a surface far faster. The rates aren't checked against measurements, and an error of 10 kJ/mol changes one 8-fold at 300 °C. The methods share their entropies, whose error can be tenfold too, and isn't in the spread.", "200 °C": {"log10_of_the_rate_per_s": {"ωB97M-V": -32.7, "PBE0-D3(BJ)": -29.8, "r²SCAN-D4": -28.6, "ωB97M(2)": -33.2, "CCSD(T)": -32.8}, "spread_across_methods_in_powers_of_ten": 4.6, "in_ωB97M-V": {"set_by": "the products' parting", "ΔH_kJ_per_mol": 475, "log10_of_the_prefactor_of_exp(−ΔH/RT)_per_s": 19.8}}, "300 °C": {"log10_of_the_rate_per_s": {"ωB97M-V": -23.5, "PBE0-D3(BJ)": -21.1, "r²SCAN-D4": -20.1, "ωB97M(2)": -23.9, "CCSD(T)": -23.6}, "spread_across_methods_in_powers_of_ten": 3.8, "in_ωB97M-V": {"set_by": "the products' parting", "ΔH_kJ_per_mol": 474, "log10_of_the_prefactor_of_exp(−ΔH/RT)_per_s": 19.7}}, "400 °C": {"log10_of_the_rate_per_s": {"ωB97M-V": -17.0, "PBE0-D3(BJ)": -15.0, "r²SCAN-D4": -14.2, "ωB97M(2)": -17.4, "CCSD(T)": -17.1}, "spread_across_methods_in_powers_of_ten": 3.2, "in_ωB97M-V": {"set_by": "the products' parting", "ΔH_kJ_per_mol": 472, "log10_of_the_prefactor_of_exp(−ΔH/RT)_per_s": 19.7}}}, "species": [{"species": "Hf(NMe2)3(Me-amd)", "name": "(N,N'-dimethylacetamidinato)tris(dimethylamido)hafnium", "formula": "C10H27HfN5", "spin": "singlet", "starts_relaxed": {"by the learned potential": 32, "by DFT, until clearly higher": 2}, "in_PBE0-D3(BJ)": {"bonds_to_the_centre": [{"ligand": "NMe2", "count": 2, "distances_Å": {"Hf–N": 2.059}, "bond_order": 0.88, "relaxed_force_constant_N_per_m": 270, "ligand's_intrinsic_charge_e": -0.38}, {"ligand": "NMe2", "count": 1, "distances_Å": {"Hf–N": 2.023}, "bond_order": 1.0, "relaxed_force_constant_N_per_m": 312, "ligand's_intrinsic_charge_e": -0.31}, {"ligand": "Me-amd", "count": 1, "binds": "by 2 of its 2 possible donor atoms", "distances_Å": {"Hf–N": [2.203, 2.302]}, "sum_of_those_bonds'_orders": 0.96, "ligand's_intrinsic_charge_e": -0.34}], "angles_degrees": {"N–Hf–N": [58, 90, 92, 100, 102, 104, 110, 115, 130, 147]}, "centre's_charge_e": {"intrinsic": 1.39, "Bader": 2.5}, "dipole_moment_D": 3.21, "highest_filled_level_eV": -5.26, "orbital_gap_eV": 4.86, "zero_point_energy_kJ_per_mol": 983.0, "entropy_at_298_K_J_per_mol_K": 701, "strongest_harmonic_infrared_bands_[cm⁻¹,km/mol]": [[990, 342], [1615, 352], [2945, 316], [2956, 302], [2995, 319]], "atoms_Å": "Hf 0.000 0.000 0.000; C 1.266 1.129 -2.504; N 1.543 0.738 -1.147; C 2.924 0.938 -0.809; H 1.864 0.555 -3.229; H 1.478 2.195 -2.687; H 0.213 0.963 -2.755; H 3.229 1.993 -0.909; H 3.594 0.355 -1.462; H 3.118 0.631 0.220; C 1.318 0.746 2.571; N 0.929 -0.377 1.757; C 1.307 -1.638 2.336; H 0.837 0.725 3.560; H 2.406 0.776 2.737; H 1.037 1.692 2.093; H 1.003 -2.464 1.690; H 2.395 -1.708 2.484; H 0.838 -1.793 3.318; C 0.755 -2.564 -1.393; N -0.373 -1.766 -0.974; C -1.610 -2.330 -1.440; H 1.696 -2.116 -1.063; H 0.708 -3.583 -0.978; H 0.806 -2.662 -2.488; H -1.790 -3.331 -1.017; H -2.453 -1.694 -1.167; H -1.618 -2.445 -2.535; C -0.857 3.301 -0.413; N -1.072 1.923 -0.079; C -2.235 1.469 0.386; C -3.395 2.371 0.655; N -2.221 0.170 0.582; C -3.320 -0.544 1.169; H 0.175 3.422 -0.740; H -1.503 3.647 -1.229; H -1.014 3.974 0.440; H -3.632 2.951 -0.239; H -3.134 3.086 1.438; H -4.279 1.819 0.965; H -3.546 -0.210 2.188; H -3.061 -1.601 1.226; H -4.242 -0.469 0.579"}}, {"species": "Hf(NMe2)3", "name": "tris(dimethylamido)hafnium", "formula": "C6H18HfN3", "spin": "doublet", "⟨S²⟩_in_ωB97M-V": 0.752, "starts_relaxed": {"by the learned potential": 32, "by DFT, until clearly higher": 1}, "in_PBE0-D3(BJ)": {"bonds_to_the_centre": [{"ligand": "NMe2", "count": 3, "distances_Å": {"Hf–N": 2.024}, "bond_order": 1.01, "relaxed_force_constant_N_per_m": 302, "ligand's_intrinsic_charge_e": -0.33}], "angles_degrees": {"N–Hf–N": [120]}, "centre's_charge_e": {"intrinsic": 0.98, "Bader": 1.86}, "centre's_intrinsic_spin_population": 1.04, "dipole_moment_D": 0.32, "highest_filled_level_eV": -4.0, "orbital_gap_eV": 3.04, "zero_point_energy_kJ_per_mol": 639.5, "entropy_at_298_K_J_per_mol_K": 534, "strongest_harmonic_infrared_bands_[cm⁻¹,km/mol]": [[984, 354], [1293, 151], [2971, 678], [3010, 225], [3069, 131]], "atoms_Å": "Hf 0.000 0.000 0.000; C 2.575 1.302 -0.858; N 1.780 0.101 -0.957; C 2.414 -0.897 -1.779; H 2.723 1.781 -1.837; H 3.569 1.097 -0.437; H 2.100 2.036 -0.198; H 3.382 -1.215 -1.366; H 2.600 -0.523 -2.796; H 1.783 -1.784 -1.875; C -2.120 1.656 1.350; N -0.992 1.705 0.450; C -0.739 3.041 -0.024; H -1.969 2.306 2.224; H -3.052 1.972 0.860; H -2.275 0.643 1.735; H 0.094 3.054 -0.732; H -1.612 3.456 -0.546; H -0.493 3.728 0.798; C -0.179 -3.003 0.102; N -0.945 -1.782 0.170; C -2.350 -2.036 0.350; H 0.892 -2.793 0.006; H -0.301 -3.609 1.011; H -0.474 -3.627 -0.754; H -2.553 -2.567 1.292; H -2.920 -1.104 0.363; H -2.756 -2.652 -0.465"}}, {"species": "Me-amd", "name": "the neutral radical of the N,N'-dimethylacetamidinato ligand", "formula": "C4H9N2", "smiles": "C[N]C(C)=NC", "spin": "doublet", "⟨S²⟩_in_ωB97M-V": 0.786}], "notes_on_the_results": {"doubts": ["The DFT code warned of Me-amd in CCSD(T) (reference not lowest), so that method's value is less sure."]}, "run_times": ["search over shapes, conformers and spins, with the learned potential OrbMol-v2, 3 runs (15 to 43 atoms): 58 to 594 s each on 4 vCPUs (AMD EPYC).", "PBE0-D3(BJ) relaxations and vibrations, in the DFT code, 2 runs (28 to 43 atoms): 367 to 1,801 s each on 16 vCPUs (AMD EPYC).", "single points in four functionals, with PBE0's charges and bond orders, in the DFT code, 2 runs (28 to 43 atoms): 234 to 442 s each on 16 vCPUs (AMD EPYC).", "PBE0-D3(BJ) relaxations and vibrations, in the DFT code (15 atoms): 69 s on 4 vCPUs (AMD EPYC).", "single points in four functionals, with PBE0's charges and bond orders, in the DFT code (15 atoms): 68 s on 4 vCPUs (AMD EPYC).", "PBE0 single points without and with spin–orbit coupling, in the DFT code (43 atoms): 70 s on 16 vCPUs (AMD EPYC).", "CCSD(T) in a triple-zeta basis, and MP2 in a quadruple-zeta one, in the DFT code (43 atoms): 216 s on one H200.", "PBE0 single points without and with spin–orbit coupling, in the DFT code (28 atoms): 122 s on 8 vCPUs (AMD EPYC).", "CCSD(T) in a triple-zeta basis, and MP2 in a quadruple-zeta one, in the DFT code (28 atoms): 174 s on one H100.", "PBE0 single points without and with spin–orbit coupling, in the DFT code (15 atoms): 29 s on 4 vCPUs (AMD EPYC).", "CCSD(T) in a triple-zeta basis, and MP2 in a quadruple-zeta one, in the DFT code, 2 runs (15 atoms): 464 to 522 s each on 16 vCPUs (AMD EPYC).", "PBE0-D3(BJ) single points of the two unrelaxed fragments, in the DFT code (28 atoms): 31 s on 16 vCPUs (AMD EPYC)."]}